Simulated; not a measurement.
{"formula": "Tl2MgFeF6", "space_group": "Immm", "property": "band gap", "method": {"name": "HSE06, without phonons or spin–orbit coupling, but for the values that name the coupling", "program": "dft", "known_error": "In our tests on 44 magnetic insulators of 3d metals, HSE06 missed the measured gap, mostly an edge of absorption, by 0.7 eV on average, and was usually too wide."}, "notes": ["Whether the gap is direct is judged in the zone of the magnetic cell, which is twice as large as the crystal's primitive cell and folds its bands.", "Excitations within a partly filled d shell can absorb light far below this gap.", "That is with the moments along c, and is only an estimate, since a magnet's band edges may be other states in the two methods.", "The remaining notes are on the crystal's structure and ground state.", "r²SCAN+U can choose the wrong magnetic order, or give one to a crystal that really has none."], "values": {"band_gap_eV": 3.44, "gap_type": "direct", "least_direct_gap_eV": 3.44, "band_gap_with_spin_orbit_eV": 3.25, "sizes_of_the_largest_moments_within_atomic_spheres_μB": {"Fe": 3.52}}, "structure": {"cell": {"a": 5.763, "b": 5.863, "c": 8.336}, "sites": [["Tl", "4i", 0, 0, 0.2521], ["Mg", "2b", 0, 0.5, 0.5], ["Fe", "2d", 0.5, 0, 0.5], ["F", "4j", 0.5, 0, 0.2416], ["F", "8n", 0.2506, 0.243, 0]], "relaxed_in": "r²SCAN+U (U = 2.5 eV on Fe)", "starting_structure": "a calculated one from the Alexandria database"}, "ground_state": {"method": "r²SCAN+U", "program": "dft", "energy_above_hull_meV_per_atom": 0, "band_gap_eV": 2.92, "band_gap_with_spin_orbit_eV": 2.73, "magnetic_order": "antiferromagnetic"}, "notes_on_the_results": {"notes": ["The gap with spin–orbit coupling is HSE06's, less the 0.19 eV that the coupling takes from the gap in r²SCAN+U on this structure."]}, "run_times": {"this_property": ["HSE06 single point with band energies (20 atoms, 30 k-points, bands at 4 k-points, spin-polarised): 66 s on 16 vCPUs (Intel Xeon)."]}}